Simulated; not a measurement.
{"formula": "LiGa2SnBr5", "space_group": "Cmc2_1", "property": "relaxed structure and formation energy", "method": {"name": "r²SCAN+rVV10", "program": "dft"}, "notes": ["The values with spin–orbit coupling rest on a further run, with no atom moved. All the others leave it out.", "The hull is built from a list of measured and predicted phases of these elements, in the same method. Most of those were relaxed by a learned potential and then loosely by DFT, which in a few left the potential's cell as it was.", "A label such as Ga1 counts that element's sites, in the structure's order.", "Our list of phases has no other structure of this formula, so none was compared.", "The gap of a halide in r²SCAN+rVV10 is typically 25 to 35% too narrow, by our tests."], "caution": "Some of these results are doubtful; see the notes after them.", "values": {"formation_energy_eV_per_atom": -0.862, "energy_above_hull_meV_per_atom": 100, "cohesive_energy_eV_per_atom": 2.92, "band_gap_eV": 2.46, "gap_is_direct": false, "least_direct_gap_eV": 2.47, "density_g_per_cm3": 4.32, "volume_Å3_per_atom": 28.36, "magnetic_order": "none", "formation_energy_with_spin_orbit_eV_per_atom": -0.856, "band_gap_with_spin_orbit_eV": 2.41, "least_direct_gap_with_spin_orbit_eV": 2.41, "dimensions_of_bonding": 3, "is_polar": true, "nearest_neighbours_Å": {"Li–Br": 2.49, "Sn–Br": 2.75, "Ga–Br": 2.87}, "neighbours": {"Li": "4 Br (3 at 2.49 and 1 at 2.50 Å) [LiBr₄ tetrahedron, angles 105 to 118°]", "Ga1": "8 Br at 3.06 to 3.57 Å", "Ga2": "6 Br (3 at 2.87 to 2.98 and 3 at 3.44 to 3.45 Å) [2 more Br at 3.98 Å]", "Sn": "5 Br (1 at 2.75, 2 at 2.94 and 2 at 3.00 Å) [1 more Br at 3.57 Å]", "Br1": "1 Li at 2.49 Å and 4 Ga (2 at 2.98 and 2 at 3.34 Å)", "Br2": "1 Sn at 2.75 Å and 4 Ga (2 at 3.06 and 2 at 3.44 Å)", "Br3": "1 Li at 2.50 Å, 2 Sn at 3.00 Å and 1 Ga at 3.57 Å", "Br4": "2 Sn at 2.94 Å (93° apart) and 2 Ga at 3.32 Å", "Br5": "2 Li at 2.49 Å (118° apart) and 2 Ga at 2.87 and 3.07 Å"}, "shortest_distances_of_other_pairs_Å": {"Li–Ga": 3.75, "Ga–Sn": 3.81}, "lowest_mixture_of_other_formulas": [{"formula": "LiGaBr3", "space_group": "P2_1/m", "share_of_atoms": 0.556, "formation_energy_eV_per_atom": -1.228, "structure_is_from": "the Materials Project"}, {"formula": "GaBr2", "space_group": "C2/m", "share_of_atoms": 0.333, "formation_energy_eV_per_atom": -0.838, "structure_is_from": "Alexandria"}, {"formula": "Sn", "share_of_atoms": 0.111}], "energy_above_that_mixture_meV_per_atom": 100}, "structure": {"cell": {"a": 4.274, "b": 18.364, "c": 13.007}, "sites": [["Li", "4a", 0, 0.0358, 0], ["Ga", "4a", 0, 0.363, 0.0571], ["Ga", "4a", 0, 0.4177, 0.7281], ["Sn", "4a", 0, 0.315, 0.3424], ["Br", "4a", 0, 0.0236, 0.6718], ["Br", "4a", 0, 0.1699, 0.3947], ["Br", "4a", 0, 0.1721, 0.0035], ["Br", "4a", 0, 0.2307, 0.7006], ["Br", "4a", 0, 0.5021, 0.4177]], "relaxed_in": "r²SCAN+rVV10", "before_relaxation": {"source": "a calculated one from the Alexandria database", "space_group": "Cmc2_1", "cell": {"a": 4.292, "b": 18.77, "c": 13.968}, "sites": [["Li", "4a", 0, 0.0557, 0], ["Ga", "4a", 0, 0.3726, 0.1027], ["Ga", "4a", 0, 0.4232, 0.7703], ["Sn", "4a", 0, 0.2893, 0.3887], ["Br", "4a", 0, 0.0069, 0.6583], ["Br", "4a", 0, 0.1361, 0.4282], ["Br", "4a", 0, 0.1916, 0.0364], ["Br", "4a", 0, 0.2146, 0.7369], ["Br", "4a", 0, 0.4558, 0.4017]]}}, "notes_on_the_results": {"notes": ["DFT reaches this structure both by itself and after a learned potential has taken the relaxation's first steps. No distortion of lower symmetry was looked for, except any that an order of spins or orbitals brings, so the crystal may be unstable against one.", "The crystal's relaxation moved far from the starting structure.", "Through its 4 Br, Li shares edges with 2 Ga, and corners with 2 Li (Li–Br–Li 118°), 5 Ga and 2 Sn. Through its 8 Br, Ga1 shares faces with 3 Ga, edges with 2 Li, 1 Ga and 3 Sn, and corners with 1 Li, 6 Ga and 2 Sn. Through its 6 Br, Ga2 shares a face with 1 Ga, edges with 3 Ga and 2 Sn, and corners with 4 Li and 6 Ga (Ga–Br–Ga 125 to 168°). Through its 5 Br, Sn shares edges with 5 Ga and 2 Sn, and corners with 2 Li and 2 Ga.", "The formation energy is relative to bcc Li, α-Ga, grey Sn and solid Br₂.", "No moments survive from a start with parallel spins.", "The band gap is indirect, from the zone-boundary point k = (0, 1, 0) to Γ. The least direct gap lies at the zone-boundary point k = (0, 1, 0). Here k is in the reciprocal axes of the conventional cell."], "on_the_method": {"known_error": "On compounds with a large volume per atom in our tests, it missed measured formation enthalpies by 0.06 eV per atom and volumes by 1.7% on average. Its competing phases and elements may have used any of our builds. Put on one zero, their energies agreed within 0.13 meV per atom in nine of ten, but about one magnetic run in fifty ended in another state."}}, "run_times": {"relaxation_and_ground_state": ["The learned potential PET-MAD, first guess at the structure, which DFT may not use (18 atoms): 12 s on 4 vCPUs (AMD EPYC).", "r²SCAN+rVV10 single point, 3 runs (18 atoms, 20 k-points): from 18 s to 41 s (spin-polarised) on 4 vCPUs (Intel Xeon), summing to 98 s.", "r²SCAN+rVV10 relaxation, 4 runs (18 atoms): from 9 s (80 k-points, 2 steps) to 45 s (20 k-points, 12 steps) on 16 vCPUs, summing to 1.9 min.", "r²SCAN+rVV10 single point with band energies (18 atoms, 20 k-points, bands at 48 k-points): 18 s on 16 vCPUs (Intel Xeon).", "r²SCAN+rVV10 single point with band energies (18 atoms, 20 k-points, bands at 8 k-points): 28 s on 4 vCPUs (Intel Xeon).", "r²SCAN+rVV10+SOC single point with band energies (18 atoms, 20 k-points, bands at 8 k-points): 19 s on 16 vCPUs (Intel Xeon).", "Together these used 50 vCPU-minutes."]}}